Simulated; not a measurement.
{"stack_from_the_bottom_up": "RuAl(110) | about 10 Å of melt-quenched TiN | RuAl(110)", "subject": "The electrical resistance and the adhesion of a thin melt-quenched film between two conductors, as at the floor of a via in a chip's wiring.", "series": ["Conductors on both sides of about 10 Å of melt-quenched TiN (what changes is the conductor)", "Films of melt-quenched TiN between two crystals of RuAl(110) (what changes is the film's thickness)", "Liners between two crystals of RuAl(110) (what changes is the liner, which is one sheet, a film of about 1 nm, or a few such films)"], "method": {"structure": "Plane-wave PAW r²SCAN in our DFT code, at 0 K, with a smooth cutoff centred on 510 eV and no spin–orbit coupling. The slab has 188 atoms and 76 Å², with vacuum beyond it and a dipole correction. Its crystals share one plane lattice, at which each bulk was relaxed along the normal. Each lead's outer planes keep that bulk's spacing, and the upper ones move as one block. The rest was relaxed with 12 k-points in the plane and 0.2 eV of Gaussian smearing, without spin.", "search": "The film's atoms were placed at random and heated to 4750 K between frozen leads, at a chosen density, on the learned potential PET-MAD-XS. It was cooled at once or within up to 7 ps (with every mass set to 40 u), and then briefly warmed to 700 K with the leads and its thickness free. Of 45 such quenches, PET-MAD picked the lowest that kept both leads whole and were nowhere much ordered, or else the least ordered. r²SCAN relaxed 3, which can order one further, and its lowest is given. So they're small samples of a very fast quench, chosen against order, and neither the film's lowest form nor a deposited film.", "resistance": "Landauer transmission at zero bias between two semi-infinite perfect crystals, from plane-wave PAW DFT in our DFT code, in r²SCAN, PBEsol and LAK (the meta-GGA of Lebeda, Aschebrock and Kümmel), all on one structure. The junction's potential comes from a slab of 308 atoms, with about 15 Å or more of each crystal, k-points that span 38 Å or more, a Gaussian smearing of 0.1 eV and no search for lower electronic states. Each crystal's potential comes from a bulk run of its own. The plane waves fade out smoothly around 510 eV in r²SCAN, 480 eV in PBEsol and 570 eV in LAK. The conductance per area, G, is averaged over the electrons' energies at 300 K, with the atoms at rest, and is summed over 74 inequivalent k-points in r²SCAN, on a fixed mesh of 12×12. With G₁ and G₂ the perfect crystals' ballistic conductances, the specific resistance is 1/G − (1/G₁ + 1/G₂)/2, a formula that takes the arriving electrons' directions to be randomised. 1 fΩ m² is 10⁻¹⁵ Ω m².", "adhesion": "The stack is parted at the weakest rigid cut that was found, which may run through the film, along one of its faces or just inside a lead. The rigid work of separation leaves each half's atoms as they were. The potentials ranked 65 partings, and r²SCAN their best 3. The relaxed work is the same cut's, and is lowered by any energy that the quenched film frees by rearranging, so that cut or another may relax to much less. The whole film is also parted rigidly from each lead, which strips off any of its light atoms that have bonded to that lead, and can leave one with no neighbour. Each half keeps the stack's plane lattice, and for the relaxed work was shaken and relaxed by r²SCAN, with no search for reconstructions. The energies are single points with 22 k-points and 0.15 eV of smearing, extrapolated to none, each with a search for lower electronic states, which tries other magnetic orders in r²SCAN only. PBEsol and RPBE use r²SCAN's structures, scaled evenly to their own mean volume of the two leads."}, "checks_and_errors": {"resistance": "This method missed its lab check. On sharp joins of 27 pairs of elemental metals, the main method differed from the resistances measured in cold, mostly sputtered multilayers by a factor of 1.8 on average, with 16 too high, and several off by over threefold. A magnet counted by a quarter of the sum of its two spins' resistances. Without the 4 pairs that mix most in those samples the mean factor was 1.6. Where two pairs' measurements differ by over 75%, it ordered them rightly 83% of the time. Through a layer of h-BN it was many orders of magnitude under the one measurement, whose transferred sheet may not have been in clean contact. We found no usable measurement for a conducting liner, a residue or a compound's join. As a second code, SIESTA with TBtrans repeated 88 of our smaller junctions in PBEsol, on the same structures and by the same formula. Of those, 53 had a liner or residue, and 81 were drawn at random. It gave no result on 2 more. It hadn't finished 2 more. Our DFT code's whole resistance differed from SIESTA's by a median 1.9%, and by at most 17%.", "adhesion": "Works of adhesion missed our lab check, on 12 similar pairs, nearly all with Cu. Clean cells at 0 K differed from the measurements, most of which were made hot, by 99% of their size on average (10 too high).", "our_tests_of_these_stacks": "In 12 stacks without a quenched film, longer leads with refined k-points moved the resistance by under 4%, but by 9% through graphene, and in eight denser k-points moved the work by under 1%. The other samples show how much the arrangement matters. No wider repeat or slower quench was tried.", "limits": "Each sample is one small periodic patch, whose atoms are at rest. Semilocal functionals can make an oxide or a nitride conduct too well."}, "layers_in_r²SCAN": {"lower RuAl": {"crystal": "CsCl type", "surface_cells": 6, "principal_strains_in_the_plane_percent": [0.0, 0.0], "strain_along_the_normal_percent": 0.0}, "TiN": {"atoms": {"Ti": 34, "N": 34}, "atoms_per_nm2": 90.1, "range_of_their_heights_A": 9.38}, "upper RuAl": {"crystal": "CsCl type", "surface_cells": 6, "principal_strains_in_the_plane_percent": [0.0, 0.0], "strain_along_the_normal_percent": 0.0, "least_angle_between_its_closest_rows_and_those_of_the_crystal_below_deg": 0}}, "resistance": {"by_method": {"r²SCAN": {"specific_resistance_fOhm_m2": 5.48, "conductance_per_fOhm_m2": 0.161, "perfect_crystal's_ballistic_conductance_per_fOhm_m2": 1.36, "percent_of_channels_reflected": 88.2, "change_in_the_resistance_on_every_other_k_point_percent": 0.1}, "PBEsol": {"specific_resistance_fOhm_m2": 5.09, "conductance_per_fOhm_m2": 0.1716, "perfect_crystal's_ballistic_conductance_per_fOhm_m2": 1.36, "percent_of_channels_reflected": 87.4, "change_in_the_resistance_on_every_other_k_point_percent": 0.4}, "LAK": {"specific_resistance_fOhm_m2": 5.8, "conductance_per_fOhm_m2": 0.1529, "perfect_crystal's_ballistic_conductance_per_fOhm_m2": 1.36, "percent_of_channels_reflected": 88.7, "change_in_the_resistance_on_every_other_k_point_percent": -0.1}}, "range_across_methods_as_percent_of_their_mean": 13.0, "what_it_adds_to_a_via_of_10_by_10_nm_in_r²SCAN_ohm": 54.8}, "adhesion": {"the weakest cut": {"rigid_work_of_separation_J_m2": {"r²SCAN": 4.2, "PBEsol": 4.47, "RPBE": 3.42}, "relaxed_work_of_separation_J_m2": {"r²SCAN": 2.68, "PBEsol": 2.93, "RPBE": 2.0}, "where": "The cut parts the whole film cleanly from the upper lead.", "work_functions_of_the_relaxed_faces_in_r²SCAN_eV": {"lower half": 3.98, "upper half": 4.79}}, "lower RuAl | TiN": {"rigid_work_of_parting_the_whole_film_from_that_lead_J_m2": {"r²SCAN": 4.24, "PBEsol": 4.46, "RPBE": 3.59}}, "TiN | upper RuAl": {"rigid_work_of_parting_the_whole_film_from_that_lead_J_m2": {"r²SCAN": 4.2, "PBEsol": 4.47, "RPBE": 3.42}}}, "other_samples": [{"r²SCAN_energy_over_the_given_form_J_m2": 0.024, "r²SCAN_specific_resistance_fOhm_m2": 6.05, "r²SCAN_rigid_work_of_separation_J_m2": 3.32, "r²SCAN_relaxed_work_of_separation_J_m2": 2.31, "notes": ["The film is disordered, apart from any layering.", "The cut parts the whole film cleanly from the lower lead.", "As the halves relaxed, none of the film's 68 atoms moved by over 0.5 Å, and the furthest went 0.4 Å."]}, {"r²SCAN_energy_over_the_given_form_J_m2": 0.253, "r²SCAN_specific_resistance_fOhm_m2": 6.66, "r²SCAN_rigid_work_of_separation_J_m2": 3.34, "r²SCAN_relaxed_work_of_separation_J_m2": 2.32, "notes": ["The film is disordered, apart from any layering.", "The cut parts the whole film cleanly from the lower lead.", "As the halves relaxed, 20 of the film's 68 atoms moved by over 0.5 Å, and the furthest went 1.0 Å."]}], "with_copper_for_comparison": {"Cu(111) | about 10 Å of melt-quenched TiN | Cu(111)": {"specific_resistance_fOhm_m2": {"r²SCAN": 4.5, "PBEsol": 4.15, "LAK": 4.62}, "rigid_work_of_separation_J_m2": {"r²SCAN": 2.14, "PBEsol": 2.34, "RPBE": 1.53}, "notes": ["The cut parts the whole film cleanly from the lower lead."]}}, "bonds_and_charges_in_r²SCAN": {"TiN": {"its_atoms": {"N": {"atoms": 34, "mean_bader_charge_e": -1.69, "mean_hirshfeld_moment_muB": 0.0}, "Ti": {"atoms": 34, "mean_bader_charge_e": 1.72, "mean_hirshfeld_moment_muB": 0.0}}, "their_neighbours": {"N-N": {"shortest_A": 2.43}, "N-Al": {"shortest_A": 1.95, "within_2.3_A": {"for_each_atom": 0.1, "mean_A": 1.99}}, "N-Ti": {"shortest_A": 1.87, "within_2.59_A": {"for_each_atom": 4.8, "mean_A": 2.12}}, "N-Ru": {"shortest_A": 2.07, "within_2.59_A": {"for_each_atom": 0.3, "mean_A": 2.18}}, "Ti-N": {"shortest_A": 1.87, "within_2.59_A": {"for_each_atom": 4.8, "mean_A": 2.12}}, "Ti-Al": {"shortest_A": 2.6, "within_3.19_A": {"for_each_atom": 0.6, "mean_A": 2.95}}, "Ti-Ti": {"shortest_A": 2.63, "within_3.48_A": {"for_each_atom": 8.4, "mean_A": 3.04}}, "Ti-Ru": {"shortest_A": 2.39, "within_3.48_A": {"for_each_atom": 0.9, "mean_A": 2.87}}}, "the_leads'_atoms_that_it_touches_beyond_that_range": {"Al": {"atoms": 12, "mean_bader_charge_e": 1.94, "mean_hirshfeld_moment_muB": 0.0}, "Ru": {"atoms": 12, "mean_bader_charge_e": -1.7, "mean_hirshfeld_moment_muB": 0.0}}}, "the leads' deeper relaxed planes": {"lower RuAl": {"Al": {"atoms": 12, "mean_bader_charge_e": 2.1, "mean_hirshfeld_moment_muB": 0.0}, "Ru": {"atoms": 12, "mean_bader_charge_e": -2.25, "mean_hirshfeld_moment_muB": -0.01}}, "upper RuAl": {"Ru": {"atoms": 12, "mean_bader_charge_e": -2.29, "mean_hirshfeld_moment_muB": 0.0}, "Al": {"atoms": 12, "mean_bader_charge_e": 2.1, "mean_hirshfeld_moment_muB": 0.0}}}, "net_bader_charge_e_per_nm2": {"lower RuAl": -3.2, "TiN": 1.6, "upper RuAl": 1.6}}, "notes": ["The film is disordered, apart from any layering: in its most ordered slice of 16 heavy atoms, the strongest Bragg peak off the normal has 0.84 of a lattice's amplitude, against 0.69 for random places.", "Of its 34 N atoms, the lower lead bonds to 2 and the upper to 5.", "As the halves relaxed, 10 of the film's 68 atoms moved by over 0.5 Å, and the furthest went 1.1 Å.", "r²SCAN found moments of up to 0.4 μB in the stack, 0.3 μB in the lower half, 0.4 μB in the upper half, 0.4 μB in the rigid lower half and 1.1 μB in the rigid upper half, counting the slab's far faces.", "RPBE found moments of up to 0.2 μB in the lower half and 0.3 μB in the rigid lower half, counting the slab's far faces."], "structure": {"about": "The relaxed slab. Its first 24 atoms and its next 24 are perfect crystal, which the lower and the upper lead continue.", "cell_A": [[8.9491, 0.0, 0.0], [2.983, 8.4373, 0.0], [0.0, 0.0, 43.0]], "atoms_A": [["Al", 4.475, 2.109, 8.609], ["Al", 4.475, 6.328, 8.609], ["Al", 1.492, 2.109, 8.609], ["Al", 10.441, 6.328, 8.609], ["Al", 7.458, 2.109, 8.609], ["Al", 7.458, 6.328, 8.609], ["Ru", 2.983, 0.0, 8.609], ["Ru", 2.983, 4.219, 8.609], ["Ru", 0.0, 0.0, 8.609], ["Ru", 8.949, 4.219, 8.609], ["Ru", 5.966, 0.0, 8.609], ["Ru", 5.966, 4.219, 8.609], ["Al", 4.475, 0.0, 6.5], ["Al", 4.475, 4.219, 6.5], ["Al", 1.492, 0.0, 6.5], ["Al", 1.492, 4.219, 6.5], ["Al", 7.458, 0.0, 6.5], ["Al", 7.458, 4.219, 6.5], ["Ru", 5.966, 6.328, 6.5], ["Ru", 2.983, 2.109, 6.5], ["Ru", 2.983, 6.328, 6.5], ["Ru", 8.949, 2.109, 6.5], ["Ru", 8.949, 6.328, 6.5], ["Ru", 5.966, 2.109, 6.5], ["Ru", 10.43, 7.496, 33.293], ["Ru", 7.447, 3.278, 33.293], ["Ru", 7.447, 7.496, 33.293], ["Ru", 4.463, 3.278, 33.293], ["Ru", 4.463, 7.496, 33.293], ["Ru", 1.48, 3.278, 33.293], ["Al", 8.938, 1.168, 33.293], ["Al", 8.938, 5.387, 33.293], ["Al", 5.955, 1.168, 33.293], ["Al", 5.955, 5.387, 33.293], ["Al", 2.972, 1.168, 33.293], ["Al", 2.972, 5.387, 33.293], ["Ru", 7.447, 1.168, 35.402], ["Ru", 7.447, 5.387, 35.402], ["Ru", 4.463, 1.168, 35.402], ["Ru", 4.463, 5.387, 35.402], ["Ru", 1.48, 1.168, 35.402], ["Ru", 10.43, 5.387, 35.402], ["Al", 8.938, 3.278, 35.402], ["Al", 8.938, 7.496, 35.402], ["Al", 5.955, 3.278, 35.402], ["Al", 5.955, 7.496, 35.402], ["Al", 2.972, 3.278, 35.402], ["Al", 2.972, 7.496, 35.402], ["Al", 1.529, 0.094, 14.984], ["Al", 1.549, 4.204, 14.866], ["Al", 10.385, 8.316, 14.81], ["Al", 7.452, 4.284, 14.861], ["Al", 4.478, 0.008, 14.709], ["Al", 4.515, 4.27, 14.817], ["Ru", 2.939, 6.321, 15.155], ["Ru", 8.916, 2.155, 15.064], ["Ru", 8.842, 6.327, 15.082], ["Ru", 6.088, 2.16, 14.943], ["Ru", 5.98, 6.368, 14.925], ["Ru", 3.159, 2.166, 15.337], ["Al", 4.443, 6.327, 12.833], ["Al", 1.501, 2.112, 12.883], ["Al", 10.431, 6.298, 12.843], ["Al", 7.481, 2.113, 12.776], ["Al", 7.473, 6.323, 12.766], ["Al", 4.463, 2.108, 12.851], ["Ru", 2.989, 4.211, 12.836], ["Ru", 2.993, 8.419, 12.863], ["Ru", 8.964, 4.198, 12.855], ["Ru", 8.973, 8.424, 12.755], ["Ru", 5.963, 4.21, 12.803], ["Ru", 2.946, 0.023, 12.824], ["Al", 4.472, 4.218, 10.701], ["Al", 1.481, -0.003, 10.705], ["Al", 1.488, 4.218, 10.714], ["Al", 7.486, 0.002, 10.694], ["Al", 7.467, 4.22, 10.708], ["Al", 4.458, -0.001, 10.698], ["Ru", 2.979, 2.112, 10.723], ["Ru", 2.978, 6.321, 10.716], ["Ru", 8.965, 2.105, 10.713], ["Ru", 8.96, 6.327, 10.701], ["Ru", 5.962, 2.104, 10.707], ["Ru", 5.954, 6.331, 10.711], ["Ru", 1.396, 1.193, 26.874], ["Ru", 10.389, 5.403, 26.78], ["Ru", 7.45, 1.156, 26.856], ["Ru", 7.503, 5.347, 26.779], ["Ru", 4.465, 1.16, 26.634], ["Ru", 4.509, 5.326, 26.797], ["Al", 2.944, 3.371, 27.072], ["Al", 2.975, 7.45, 27.08], ["Al", 8.958, 3.315, 27.273], ["Al", 8.922, 7.435, 27.034], ["Al", 6.003, 3.3, 27.057], ["Al", 5.985, 7.396, 27.124], ["Ru", 1.516, 3.292, 29.135], ["Ru", 10.41, 7.492, 29.045], ["Ru", 7.429, 3.273, 29.124], ["Ru", 7.456, 7.514, 29.07], ["Ru", 4.457, 3.277, 29.039], ["Ru", 4.464, 7.527, 29.062], ["Al", 2.978, 5.408, 29.042], ["Al", 8.913, 1.167, 29.126], ["Al", 8.939, 5.399, 29.087], ["Al", 5.945, 1.165, 29.068], ["Al", 5.954, 5.385, 29.063], ["Al", 2.989, 1.176, 29.073], ["Ru", 10.434, 5.383, 31.187], ["Ru", 7.434, 1.163, 31.2], ["Ru", 7.445, 5.397, 31.184], ["Ru", 4.464, 1.162, 31.186], ["Ru", 4.458, 5.4, 31.169], ["Ru", 1.487, 1.181, 31.198], ["Al", 2.962, 7.5, 31.185], ["Al", 8.926, 3.28, 31.216], ["Al", 8.949, 7.491, 31.191], ["Al", 5.936, 3.286, 31.207], ["Al", 5.95, 7.496, 31.195], ["Al", 3.005, 3.28, 31.213], ["N", 6.961, 7.702, 23.723], ["Ti", 9.967, 8.07, 21.993], ["N", 3.618, 3.686, 19.682], ["Ti", 1.849, 2.763, 24.021], ["Ti", 4.567, 6.451, 16.918], ["Ti", 8.612, 4.878, 19.567], ["N", 7.789, 5.266, 23.095], ["Ti", 10.089, 6.042, 17.1], ["N", 6.098, 1.563, 18.848], ["Ti", 9.081, 1.691, 22.008], ["N", 10.975, 7.158, 23.525], ["N", 7.751, 3.716, 18.121], ["Ti", 1.345, 0.04, 19.98], ["N", 1.265, 0.781, 23.434], ["N", 4.999, 0.277, 21.328], ["Ti", 4.773, 2.092, 20.106], ["N", 5.357, 7.38, 21.333], ["Ti", 5.39, 0.88, 23.793], ["Ti", 11.074, 6.727, 19.778], ["N", 3.888, 2.231, 23.229], ["Ti", 8.323, 0.541, 24.508], ["Ti", 7.295, 6.765, 21.753], ["Ti", 3.759, 6.856, 22.366], ["Ti", 8.655, 0.117, 17.353], ["N", 5.571, 3.64, 21.128], ["N", 8.553, 3.35, 20.873], ["N", 4.286, 5.196, 23.431], ["N", 5.207, 4.788, 17.829], ["Ti", 4.48, 3.463, 24.625], ["N", 2.884, 2.052, 25.628], ["Ti", 7.106, 5.848, 17.563], ["Ti", 2.54, 0.115, 24.782], ["N", 6.327, 3.539, 24.296], ["Ti", 2.78, 0.914, 17.747], ["Ti", 4.935, 5.476, 19.765], ["Ti", 8.218, 3.877, 24.849], ["N", 10.39, 4.571, 18.474], ["Ti", 6.929, 3.408, 22.395], ["N", 2.93, 1.217, 19.865], ["N", 4.818, 6.911, 25.465], ["N", 3.154, 5.653, 21.064], ["N", 6.137, 0.092, 25.428], ["N", 7.259, 1.413, 22.991], ["N", 4.156, 2.149, 17.189], ["Ti", 3.344, 3.901, 17.747], ["N", 6.978, 6.01, 19.712], ["Ti", 6.15, 5.744, 24.475], ["Ti", 6.052, 3.061, 17.32], ["Ti", 5.649, 0.433, 17.141], ["Ti", 7.896, 2.152, 19.425], ["N", 7.42, 1.249, 16.26], ["N", 9.308, 6.376, 20.887], ["Ti", 3.726, 3.963, 21.9], ["N", 10.026, 7.651, 18.23], ["N", 7.076, 7.85, 17.84], ["N", 10.049, 4.718, 24.405], ["Ti", 9.432, 3.124, 17.248], ["Ti", 8.298, 7.702, 19.477], ["N", 8.939, 2.225, 25.642], ["N", 1.865, 3.051, 21.985], ["N", 8.567, 0.0, 20.9], ["N", 0.661, 1.546, 18.488], ["Ti", 2.832, 5.771, 24.752], ["Ti", 9.531, 4.712, 22.16], ["Ti", 3.027, 0.907, 22.008], ["Ti", 9.001, 6.585, 24.41], ["N", 3.913, 7.087, 18.694], ["Ti", 1.781, 2.921, 19.904]]}, "run_times": ["r²SCAN relaxation of a bulk crystal, in our DFT code (2 atoms): 8 s on 16 vCPUs (AMD EPYC).", "r²SCAN relaxation of the bulk crystals on their common plane lattice, in our DFT code (2 atoms): 16 s on 16 vCPUs (AMD EPYC).", "melting and quenching of the film with the learned potentials PET-MAD-XS and PET-MAD (188 atoms): 1,481 s on 16 vCPUs (AMD EPYC).", "r²SCAN relaxation of the stack, in our DFT code, 3 runs (188 atoms): 41 to 88 s each on one H200.", "r²SCAN single point, in our DFT code, 22 runs (48 to 188 atoms): 34 to 245 s each on one H200.", "search for the weakest rigid cut with the learned potentials PET-MAD-XS and PET-MAD, 3 runs (188 atoms): 134 to 188 s each on 16 vCPUs (AMD EPYC, Intel Xeon).", "r²SCAN relaxation of one of the parted halves, in our DFT code, 9 runs (60 to 128 atoms): 10 to 45 s each on one H200.", "PBEsol relaxation of a bulk crystal, in our DFT code (2 atoms): 12 s on 16 vCPUs (AMD EPYC).", "PBEsol single point, in our DFT code, 7 runs (60 to 188 atoms): 14 to 36 s each on one H200.", "RPBE relaxation of a bulk crystal, in our DFT code (2 atoms): 10 s on 16 vCPUs (AMD EPYC).", "RPBE single point, in our DFT code, 7 runs (60 to 188 atoms): 15 to 45 s each on one H200.", "r²SCAN transmission in our DFT code, 3 runs (308 atoms): 124 to 138 s each on one H200.", "PBEsol transmission in our DFT code (308 atoms): 121 s on one H200.", "LAK transmission in our DFT code (308 atoms): 148 s on one H200."]}